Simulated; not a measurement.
{"material": "Cmcm Hf₃AlN(010) on Fm-3m Co(111)", "family": "joints between two conductors", "design": {"substrate": "Co Fm-3m", "film": "Hf3AlN", "fit": 1}, "method": "One abrupt interface between two stoichiometric slabs in vacuum, at 0 K, with the film strained to the substrate. Indices are on the axes of each space group's standard setting. Each crystal was relaxed beforehand in r²SCAN+rVV10 in VASP. The learned potential PET-MAD ranked its faces and endings, and with D3 chose the arrangement, and but for magnetic metals and some other magnets set the film's thinning and inner displacements and each slab's far face, which DFT holds as they are. r²SCAN+rVV10 in our DFT code (PAW, 480 eV, dipole correction) relaxed up to 6 Å on each side of the interface, and the same atoms of each slab alone, for up to three pairs of endings. The values are those of the pair with the highest work of separation less the cost of its two cuts, which is the potential's less what the bare slabs gain in DFT.", "check_against_measurements": {"summary": "The works were compared with published values for 30 pairs. The 6 pairs of solid elements, whose values rest on estimated surface energies, were 0.27 J/m² off (root mean square), but the 24 of a metal on a carbide, nitride or boride, mostly measured as liquid drops and then raised by 28% (the median by which the solid metals' calculated surface energies exceed their liquids' measured surface tensions), were 1.3 J/m² too high on average, and their differences hardly beat predicting none (1.15 against 1.26 J/m²). The work functions of 41 faces, nearly all of elements, were 0.31 eV off, and 0.11 eV too low on average. Works between other compounds, and the distance, are unchecked. About a fifth of the library was added after this comparison: most of its magnets, ordered alloys and semimetals, every crystal of over 24 atoms, and those with Pr, Nd or a noble gas.", "properties": {"work of separation": {"bar": "missed, with an error in a change of 1.18 J/m², against a bar of 0.45 and 1.44 for predicting no change", "least_change_taken_as_resolved": "1.45 J/m²"}, "contact potential": {"bar": "missed, with an error in a change of 0.41 eV, against a bar of 0.30 and 0.82 for predicting no change", "least_change_taken_as_resolved": "0.45 eV"}}}, "warnings": ["Nothing tests how far the two crystals would react in time, or whether this interface could be grown. Other faces, endings or oxygen contents can give very different values."], "substrate": {"formula": "Co", "space_group": "Fm-3m", "lattice_lengths_A": [3.502, 3.502, 3.502], "face": "(111)", "cells_in_the_ending": 1, "outer_planes_before_relaxing": "Co, Co at 2.0 Å", "bare_work_function_eV": 5.16}, "film": {"formula": "Hf3AlN", "space_group": "Cmcm", "lattice_lengths_A": [3.295, 11.325, 8.834], "face": "(010)", "cells_in_the_ending": 1, "outer_planes_before_relaxing": "Hf₂, Hf at 1.0 Å, N₂ at 1.5 Å, Hf at 1.9 Å", "on_the_relaxed_bare_face": "each element's outermost atom lies at a depth of 0.0 Å for Hf, 1.3 Å for N and 4.2 Å for Al", "note": "The lattice lengths are the unstrained crystal's, and the bare levels the strained film's.", "bare_work_function_eV": 4.3}, "fit": "2 cells of Hf₃AlN(010) on 11 of Co(111), with [100] along [2-31], in 58.4 Å² and 126 atoms; the film is strained by +3.0% and −2.5% in the plane and +0.2% along its normal", "values": {"work_of_separation_J_per_m2": 4.57, "shortest_distance_across_A": 2.49, "contact_potential_eV": -0.87}, "standard_errors": {}, "definitions": {"work_of_separation_J_per_m2": "The energy to part the interface into two relaxed slabs, with the film still strained.", "shortest_distance_across_A": "The shortest distance between an atom of the substrate and one of the film.", "contact_potential_eV": "The film's work function less the substrate's, on the bare faces that join."}, "search": ["the learned potential PET-MAD, with D3's dispersion, relaxed 30 placings of 3 pairs of endings, and has a work of separation of 5.30 J/m² for this one", "Hf₃AlN ends, before relaxing and in one cell of its face, in Hf₂, Hf at 1.0 Å, N₂ at 1.5 Å, Hf at 1.9 Å", "the potential has no spin, and was given Ni in place of Co", "in the search, ferromagnetic Co kept its bulk's structure throughout"], "other_endings": ["in the same DFT with Hf₃AlN ending in Al, Hf₂ at 1.4 Å, Hf at 2.4 Å, N₂ at 2.9 Å (the cut goes through a plane of Al₂, and leaves it partly filled, with Al), which ranks 0.77 J/m² behind: contact potential −0.32 eV and work of separation 3.72 J/m², with a bare work function of 4.84 eV for Hf₃AlN and Al–Co nearest across (its joined cell's furthest atom, of Al, moved 0.70 Å)", "in the same DFT with Hf₃AlN ending in Al₂, Hf₂ at 1.4 Å, Hf at 2.4 Å, N₂ at 2.9 Å, which ranks 0.85 J/m² behind: contact potential −1.06 eV and work of separation 3.72 J/m², with a bare work function of 4.10 eV for Hf₃AlN and Al–Co nearest across (its joined cell's furthest atom, of Al, moved 0.40 Å)"], "bonding": "shortest distance across 2.49 Å (Hf–Co, the film's atom first); contacts within 1.17 times their covalent radii and 0.7 Å of both atoms' shortest: Hf–Co 27.4 per nm² at 2.49–3.16 Å", "structure": {"cell_A": [[-1.238, 6.434, 0.0], [-8.668, -2.145, 0.0], [0.0, 0.0, 40.96]], "symbols": "Co Co Co Co Co Co Co Co Co Co Co Co Co Co Co Co Co Co Co Co Co Co Co Co Co Co Co Co Co Co Co Co Co Co Co Co Co Co Co Co Co Co Co Co Co Co Co Co Co Co Co Co Co Co Co Co Co Co Co Co Co Co Co Co Co Co Al Al Hf Hf Hf N N Hf Hf Hf Al Al Hf Hf Hf N N Hf Hf Hf Al Al Hf Hf Hf N N Hf Hf Hf Al Al Hf Hf Hf N N Hf Hf Hf Al Al Hf Hf Hf N N Hf Hf Hf Al Al Hf Hf Hf N N Hf Hf Hf", "substrate_atoms": 66, "positions_from_the_learned_potential_A": [[-6.19, 0.71, 6.55], [-7.43, 1.43, 8.57], [-7.43, 0.0, 10.59], [-6.19, 0.71, 12.61], [-7.43, 1.43, 14.63], [-7.43, 0.0, 16.66], [-7.43, 2.86, 6.55], [-8.67, 3.57, 8.57], [-8.67, 2.14, 10.59], [-7.43, 2.86, 12.61], [-8.67, 3.57, 14.63], [-8.67, 2.14, 16.66], [-3.71, 0.71, 6.55], [-4.95, 1.43, 8.57], [-4.95, 0.0, 10.59], [-3.71, 0.71, 12.61], [-4.95, 1.43, 14.63], [-4.95, 0.0, 16.66], [-4.95, 2.86, 6.55], [-6.19, 3.57, 8.57], [-6.19, 2.14, 10.59], [-4.95, 2.86, 12.61], [-6.19, 3.57, 14.63], [-6.19, 2.14, 16.66], [-6.19, 5.0, 6.55], [-6.19, -0.71, 8.57], [-7.43, 4.29, 10.59], [-6.19, 5.0, 12.61], [-6.19, -0.71, 14.63], [-7.43, 4.29, 16.66], [-1.24, 0.71, 6.55], [-2.48, 1.43, 8.57], [-2.48, 0.0, 10.59], [-1.24, 0.71, 12.61], [-2.48, 1.43, 14.63], [-2.48, 0.0, 16.66], [-2.48, 2.86, 6.55], [-3.71, 3.57, 8.57], [-3.71, 2.14, 10.59], [-2.48, 2.86, 12.61], [-3.71, 3.57, 14.63], [-3.71, 2.14, 16.66], [-3.71, 5.0, 6.55], [-3.71, -0.71, 8.57], [-4.95, 4.29, 10.59], [-3.71, 5.0, 12.61], [-3.71, -0.71, 14.63], [-4.95, 4.29, 16.66], [-7.43, -1.43, 6.55], [-8.67, -0.71, 8.57], [0.0, 0.0, 10.59], [-7.43, -1.43, 12.61], [-8.67, -0.71, 14.63], [0.0, 0.0, 16.66], [-8.67, 0.71, 6.55], [-1.24, 3.57, 8.57], [-1.24, 2.14, 10.59], [-8.67, 0.71, 12.61], [-1.24, 3.57, 14.63], [-1.24, 2.14, 16.66], [-1.24, 5.0, 6.55], [-2.48, 5.72, 8.57], [-2.48, 4.29, 10.59], [-1.24, 5.0, 12.61], [-2.48, 5.72, 14.63], [-2.48, 4.29, 16.66], [-7.73, 3.72, 34.41], [-2.47, -0.02, 34.18], [-5.02, -0.69, 32.92], [-8.58, -1.52, 32.93], [-3.4, 4.79, 31.89], [-5.58, 4.25, 31.48], [-1.22, 5.34, 31.48], [-7.11, 0.5, 30.97], [-4.3, -0.48, 30.0], [-0.64, 0.42, 30.0], [-6.8, -1.1, 28.66], [-2.78, 1.58, 28.59], [-5.91, 4.17, 27.24], [-9.55, 3.28, 27.25], [-2.47, -0.03, 26.25], [-4.63, -0.56, 25.79], [-0.3, 0.5, 25.78], [-6.8, -1.1, 25.32], [-4.6, 1.14, 24.32], [-0.96, 2.01, 24.32], [-7.73, 3.72, 23.05], [-2.47, -0.03, 23.01], [-5.12, -0.7, 21.51], [-8.49, -1.51, 21.51], [-3.39, 4.79, 20.81], [-5.58, 4.24, 20.11], [-1.24, 5.35, 20.09], [-7.08, 0.55, 19.19], [-3.98, -0.48, 18.74], [-0.97, 0.42, 18.74], [-7.11, 0.5, 34.41], [-3.09, 3.19, 34.18], [-5.64, 2.53, 32.92], [-9.2, 1.7, 32.93], [-2.78, 1.58, 31.89], [-4.96, 1.03, 31.48], [-0.6, 2.13, 31.48], [-7.73, 3.72, 30.97], [-4.92, 2.74, 30.0], [-1.26, 3.63, 30.0], [-7.42, 2.12, 28.66], [-3.4, 4.79, 28.59], [-5.29, 0.95, 27.24], [-8.93, 0.07, 27.25], [-3.09, 3.19, 26.25], [-5.25, 2.66, 25.79], [-0.92, 3.72, 25.78], [-7.42, 2.12, 25.32], [-5.22, 4.36, 24.32], [-1.57, 5.23, 24.32], [-7.11, 0.5, 23.05], [-3.09, 3.18, 23.01], [-5.74, 2.52, 21.52], [-9.11, 1.7, 21.51], [-2.79, 1.58, 20.81], [-4.94, 1.02, 20.09], [-0.6, 2.13, 20.11], [-7.77, 3.68, 19.2], [-4.69, 2.78, 18.73], [-1.49, 3.6, 18.73]], "relaxed_positions_A": [[-6.19, 0.71, 6.55], [-7.43, 1.43, 8.57], [-7.43, 0.0, 10.59], [-6.19, 0.71, 12.62], [-7.43, 1.41, 14.68], [-7.48, -0.05, 16.73], [-7.43, 2.86, 6.55], [-8.67, 3.57, 8.57], [-8.67, 2.14, 10.59], [-7.42, 2.84, 12.61], [-8.63, 3.55, 14.62], [-8.64, 2.14, 16.74], [-3.71, 0.71, 6.55], [-4.95, 1.43, 8.57], [-4.95, 0.0, 10.59], [-3.72, 0.72, 12.59], [-4.96, 1.46, 14.62], [-5.03, 0.07, 16.56], [-4.95, 2.86, 6.55], [-6.19, 3.57, 8.57], [-6.19, 2.14, 10.59], [-4.96, 2.87, 12.6], [-6.2, 3.56, 14.64], [-6.24, 2.15, 16.74], [-6.19, 5.0, 6.55], [-6.19, -0.71, 8.57], [-7.43, 4.29, 10.59], [-6.2, 5.0, 12.61], [-6.21, -0.73, 14.62], [-7.39, 4.33, 16.74], [-1.24, 0.71, 6.55], [-2.48, 1.43, 8.57], [-2.48, 0.0, 10.59], [-1.23, 0.72, 12.58], [-2.46, 1.43, 14.56], [-2.48, 0.01, 16.56], [-2.48, 2.86, 6.55], [-3.71, 3.57, 8.57], [-3.71, 2.14, 10.59], [-2.47, 2.87, 12.59], [-3.72, 3.58, 14.59], [-3.63, 2.12, 16.56], [-3.71, 5.0, 6.55], [-3.71, -0.71, 8.57], [-4.95, 4.29, 10.59], [-3.72, 5.01, 12.59], [-3.73, -0.7, 14.6], [-4.97, 4.31, 16.57], [-7.43, -1.43, 6.55], [-8.67, -0.71, 8.57], [0.0, 0.0, 10.59], [-7.43, -1.44, 12.6], [-8.66, -0.73, 14.6], [0.08, -0.06, 16.54], [-8.67, 0.71, 6.55], [-1.24, 3.57, 8.57], [-1.24, 2.14, 10.59], [-8.66, 0.72, 12.62], [-1.23, 3.6, 14.66], [-1.21, 2.13, 16.56], [-1.24, 5.0, 6.55], [-2.48, 5.72, 8.57], [-2.48, 4.29, 10.59], [-1.23, 5.01, 12.6], [-2.47, 5.73, 14.58], [-2.56, 4.34, 16.58], [-7.73, 3.72, 34.44], [-2.48, -0.02, 34.21], [-5.03, -0.69, 32.95], [-8.59, -1.52, 32.96], [-3.4, 4.8, 31.92], [-5.58, 4.25, 31.51], [-1.22, 5.34, 31.51], [-7.11, 0.51, 31.0], [-4.3, -0.48, 30.03], [-0.64, 0.42, 30.03], [-6.8, -1.1, 28.69], [-2.78, 1.58, 28.62], [-5.91, 4.17, 27.27], [-9.55, 3.28, 27.28], [-2.47, -0.03, 26.28], [-4.64, -0.56, 25.82], [-0.3, 0.5, 25.81], [-6.8, -1.1, 25.35], [-4.6, 1.14, 24.35], [-0.96, 2.01, 24.35], [-7.74, 3.73, 23.07], [-2.47, -0.03, 23.04], [-5.09, -0.69, 21.56], [-8.52, -1.52, 21.56], [-3.4, 4.8, 20.83], [-5.56, 4.25, 20.14], [-1.26, 5.35, 20.12], [-7.09, 0.56, 19.33], [-4.0, -0.48, 18.76], [-0.93, 0.42, 18.76], [-7.11, 0.5, 34.44], [-3.1, 3.19, 34.21], [-5.65, 2.53, 32.95], [-9.2, 1.7, 32.96], [-2.78, 1.58, 31.92], [-4.96, 1.03, 31.51], [-0.6, 2.13, 31.51], [-7.73, 3.72, 31.0], [-4.92, 2.74, 30.03], [-1.26, 3.64, 30.03], [-7.42, 2.12, 28.69], [-3.4, 4.79, 28.62], [-5.29, 0.95, 27.27], [-8.93, 0.07, 27.28], [-3.09, 3.19, 26.28], [-5.26, 2.66, 25.82], [-0.92, 3.72, 25.81], [-7.42, 2.12, 25.35], [-5.22, 4.36, 24.35], [-1.58, 5.23, 24.35], [-7.11, 0.5, 23.07], [-3.09, 3.19, 23.04], [-5.71, 2.53, 21.58], [-9.14, 1.7, 21.57], [-2.78, 1.57, 20.84], [-4.92, 1.02, 20.12], [-0.62, 2.13, 20.14], [-7.75, 3.66, 19.32], [-4.69, 2.78, 18.79], [-1.5, 3.6, 18.78]], "largest_force_eV_per_A": 0.062}, "run_times": ["structure search with the learned potential PET-MAD and D3 (126 atoms): 196 s on 16 vCPUs (AMD EPYC).", "r²SCAN+rVV10 relaxation of a slab in our DFT code, 8 runs (60 to 126 atoms): 147 to 4,674 s each on 16 vCPUs (AMD EPYC, Intel Xeon).", "r²SCAN+rVV10 single point of a slab in our DFT code, 3 runs (126 atoms): 1,352 to 2,078 s each on 60 vCPUs (AMD EPYC).", "r²SCAN+rVV10 single point of a slab in our DFT code, 4 runs (60 to 66 atoms): 123 to 147 s each on 16 vCPUs (AMD EPYC)."]}